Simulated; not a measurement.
{"formula": "C22H14", "space_group": "P2_1", "property": "spin–orbit splittings at the band edges", "method": {"name": "r²SCAN with spin–orbit coupling", "program": "dft", "known_error": "In our tests on 11 semiconductors with no atom heavier than tellurium, r²SCAN's split-off energies were typically 5% under the measured ones (in Carrier and Wei, arXiv:cond-mat/0403409), while its gaps are usually too narrow, and its spin splittings have had only one test against measurement (Sakano et al., arXiv:1205.3005)."}, "notes": ["The bands, and so the gap, were made self-consistent with spin–orbit coupling, with no atom moved.", "Coordinates of k are in the reciprocal axes of the conventional cell.", "The remaining notes are on the crystal's structure and ground state.", "In a crystal of molecules, the gap in r²SCAN+rVV10 was typically 35 to 45% narrower than by G₀W₀ in our tests."], "structure": {"cell": {"a": 8.33, "b": 5.948, "c": 13.329, "beta": 89.36}, "sites": [["C", "2a", -0.0002, 0.0104, 0.1569], ["C", "2a", 0.0381, 1.0091, 0.2573], ["C", "2a", 0.0534, 0.8377, 0.0931], ["C", "2a", 0.1269, 1, 0.4712], ["C", "2a", 0.1291, 0.8336, 0.2991], ["C", "2a", 0.1419, 0.6631, 0.1317], ["C", "2a", 0.1702, 0.9957, 0.5698], ["C", "2a", 0.1718, 0.8265, 0.4039], ["C", "2a", 0.1796, 0.656, 0.2345], ["C", "2a", 0.2604, 0.6423, 0.4414], ["C", "2a", 0.2614, 0.817, 0.6099], ["C", "2a", 0.2682, 0.4741, 0.275], ["C", "2a", 0.2682, 0.9846, 0.783], ["C", "2a", 0.3064, 0.467, 0.374], ["C", "2a", 0.3051, 0.6372, 0.5454], ["C", "2a", 0.3082, 0.8129, 0.7141], ["C", "2a", 0.3156, 0.9729, 0.8818], ["C", "2a", 0.3959, 0.4555, 0.585], ["C", "2a", 0.3982, 0.6267, 0.7498], ["C", "2a", 0.4047, 0.7885, 0.9163], ["C", "2a", 0.4408, 0.4507, 0.6827], ["C", "2a", 0.4451, 0.6184, 0.8509], ["H", "2a", -0.0033, 0.1464, 0.3039], ["H", "2a", 0.025, 0.8423, 0.014], ["H", "2a", 0.0728, 0.6465, 0.8721], ["H", "2a", 0.0577, 0.1419, 0.4449], ["H", "2a", 0.1334, 0.1338, 0.6176], ["H", "2a", 0.1845, 0.5275, 0.0838], ["H", "2a", 0.199, 0.129, 0.7595], ["H", "2a", 0.2818, 0.1067, 0.9332], ["H", "2a", 0.3059, 0.3397, 0.2252], ["H", "2a", 0.3739, 0.3242, 0.4008], ["H", "2a", 0.4307, 0.3171, 0.5371], ["H", "2a", 0.4403, 0.7789, 0.9942], ["H", "2a", 0.4847, 0.975, 0.1249], ["H", "2a", 0.4904, 0.8101, 0.2889]], "relaxed_in": "r²SCAN+rVV10", "starting_structure": "a measured one from the Crystallography Open Database"}, "values": {"r²SCAN_gap_without_the_coupling_eV": 2.42, "r²SCAN_gap_with_the_coupling_eV": 2.42, "valence_top_at": "zone-boundary point k = (0, 0, 0.5)", "conduction_bottom_at": "zone-boundary point k = (0, 0, 0.5)", "valence_spin_splitting_meV": 0, "valence_spin_splitting_coefficient_α_eV_Å": "under 0.05", "conduction_spin_splitting_meV": 0, "conduction_spin_splitting_coefficient_α_eV_Å": "under 0.05"}, "measured": ["Measured: optical gap 3.2 eV (20 K, transmission EELS)."], "ground_state": {"method": "r²SCAN+rVV10", "program": "dft", "energy_above_hull_meV_per_atom": 135, "magnetic_order": "none"}, "notes_on_the_results": {"notes": ["Without the coupling, neither edge is a threefold level that lies clear of the other bands, so no split-off energy is given.", "Spins at the valence edge: the band's two branches lie within 1 meV of each other. Near the zone-boundary point k = (0, 0, 0.5) they have no splitting that is linear in k, or one with a coefficient under 0.05 eV Å.", "Spins at the conduction edge: the band's two branches lie within 1 meV of each other. Near the zone-boundary point k = (0, 0, 0.5) they have no splitting that is linear in k, or one with a coefficient under 0.05 eV Å."]}, "run_times": {"this_property": ["r²SCAN single point, 2 runs (72 atoms): 16 s (18 k-points) and 21 s (60 k-points) on 16 vCPUs.", "r²SCAN single point with band energies, 3 runs (72 atoms, 18 k-points): from 19 s (bands at 14 k-points) to 39 s (bands at 23 k-points) on 16 vCPUs, summing to 93 s.", "r²SCAN+SOC single point with band energies (72 atoms, 18 k-points, with a search for the band edges over many further k-points): 3.7 min on 16 vCPUs (Intel Xeon).", "Together these used 94 vCPU-minutes."]}}